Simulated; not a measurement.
{"formula": "BaTb2PdO5", "space_group": "P4/mbm", "property": "shifts of the vibrations at Γ with pressure", "method": {"name": "harmonic modes at Γ, from force constants by perturbation theory in r²SCAN, in cells with 2% less and more volume, with the shape and atoms relaxed", "program": "Our DFT code, with our own scripts for the modes and their slopes", "known_error": "In our tests on 14 insulators without moments, half of 62 measured slopes, all under 10 cm⁻¹ per GPa, were met within 0.4, and nine in ten within 1.1."}, "notes": ["A Grüneisen parameter is −d ln ν/d ln V, and a slope is that times the frequency over the bulk modulus, both at zero pressure and 0 K.", "In our tests, two codes' Grüneisen parameters differed by up to 0.15 for lines above 170 cm⁻¹, and mostly by up to 0.4 for those from 90 to 150, and none under 90 was compared. For a line near 90 cm⁻¹ that pressure softens fast, they were −5.9 and −4.4.", "Polar modes are taken at their transverse frequencies.", "Our tests of these vibrations against measurement had no crystal with a partly filled 4f shell in the core.", "The remaining notes are on the crystal's structure and ground state.", "Tb is calculated as trivalent, with its 4f electrons held in the core, so their moment and levels are left out. Its PAW file is pslibrary's, regenerated with an added f projector that was set by agreement with VASP.", "Tb's filled 4f level can really lie above the anions' bands, and narrow the gap greatly.", "The gap in r²SCAN is usually too narrow, unless a real 4f level lies inside it."], "values": {"highest_mode_slope_cm-1_per_GPa": 5.9, "highest_mode_gruneisen_parameter": 1.22, "least_gruneisen_parameter_of_modes_from_50_cm-1": 0.72, "modes": [{"frequency_cm-1": 75, "symmetry": "B1g", "allowed_in": "Raman", "gruneisen_parameter": 4.2, "slope_cm-1_per_GPa": 2.1, "kinetic_energy_and_motion": "Tb 100%"}, {"frequency_cm-1": 88, "symmetry": "A1u", "allowed_in": "neither Raman nor infrared", "gruneisen_parameter": 3.2, "slope_cm-1_per_GPa": 1.9, "kinetic_energy_and_motion": "Ba 100%"}, {"frequency_cm-1": 93, "symmetry": "Eu", "allowed_in": "infrared", "gruneisen_parameter": 1.8, "slope_cm-1_per_GPa": 1.1, "kinetic_energy_and_motion": "Ba 78%"}, {"frequency_cm-1": 93, "symmetry": "A2u", "allowed_in": "infrared", "gruneisen_parameter": 3.9, "slope_cm-1_per_GPa": 2.5, "kinetic_energy_and_motion": "Ba 73%"}, {"frequency_cm-1": 100, "symmetry": "Eu", "allowed_in": "infrared", "gruneisen_parameter": 2.5, "slope_cm-1_per_GPa": 1.7, "kinetic_energy_and_motion": "Ba 72%, Tb 27%"}, {"frequency_cm-1": 113, "symmetry": "B1u", "allowed_in": "neither Raman nor infrared", "gruneisen_parameter": 1.9, "slope_cm-1_per_GPa": 1.4, "kinetic_energy_and_motion": "Tb 98%"}, {"frequency_cm-1": 115, "symmetry": "Eg", "allowed_in": "Raman", "gruneisen_parameter": 3.2, "slope_cm-1_per_GPa": 2.5, "kinetic_energy_and_motion": "Tb 86%"}, {"frequency_cm-1": 135, "symmetry": "Eu", "allowed_in": "infrared", "gruneisen_parameter": 3.1, "slope_cm-1_per_GPa": 2.9, "kinetic_energy_and_motion": "Pd 49%, Ba 19%, Tb 17%"}, {"frequency_cm-1": 140, "symmetry": "A1u", "allowed_in": "neither Raman nor infrared", "gruneisen_parameter": 2.9, "slope_cm-1_per_GPa": 2.7, "kinetic_energy_and_motion": "O 100%"}, {"frequency_cm-1": 147, "symmetry": "Eu", "allowed_in": "infrared", "gruneisen_parameter": 2.5, "slope_cm-1_per_GPa": 2.5, "kinetic_energy_and_motion": "Tb 66%, Pd 27%"}, {"frequency_cm-1": 154, "symmetry": "A1g", "allowed_in": "Raman", "gruneisen_parameter": 2.4, "slope_cm-1_per_GPa": 2.5, "kinetic_energy_and_motion": "Tb 100%"}, {"frequency_cm-1": 158, "symmetry": "A2g", "allowed_in": "neither Raman nor infrared", "gruneisen_parameter": 2.9, "slope_cm-1_per_GPa": 3.1, "kinetic_energy_and_motion": "Tb 87%"}, {"frequency_cm-1": 165, "symmetry": "Eg", "allowed_in": "Raman", "gruneisen_parameter": 3.5, "slope_cm-1_per_GPa": 3.9, "kinetic_energy_and_motion": "O 87%"}, {"frequency_cm-1": 172, "symmetry": "B1u", "allowed_in": "neither Raman nor infrared", "gruneisen_parameter": 1.93, "slope_cm-1_per_GPa": 2.2, "kinetic_energy_and_motion": "Pd 71%, O 27%"}, {"frequency_cm-1": 192, "symmetry": "Eu", "allowed_in": "infrared", "gruneisen_parameter": 2.12, "slope_cm-1_per_GPa": 2.8, "kinetic_energy_and_motion": "Pd 44%, Tb 29%, O 20%"}, {"frequency_cm-1": 206, "symmetry": "A2u", "allowed_in": "infrared", "gruneisen_parameter": 1.92, "slope_cm-1_per_GPa": 2.7, "kinetic_energy_and_motion": "Pd 36%, Tb 33%, O 28%"}, {"frequency_cm-1": 227, "symmetry": "B2g", "allowed_in": "Raman", "gruneisen_parameter": 1.41, "slope_cm-1_per_GPa": 2.2, "kinetic_energy_and_motion": "Tb 98%"}, {"frequency_cm-1": 229, "symmetry": "Eu", "allowed_in": "infrared", "gruneisen_parameter": 1.98, "slope_cm-1_per_GPa": 3.1, "kinetic_energy_and_motion": "O 77%, Pd 20%"}, {"frequency_cm-1": 237, "symmetry": "B1g", "allowed_in": "Raman", "gruneisen_parameter": 2.19, "slope_cm-1_per_GPa": 3.5, "kinetic_energy_and_motion": "O 100%"}, {"frequency_cm-1": 244, "symmetry": "B2u", "allowed_in": "neither Raman nor infrared", "gruneisen_parameter": 1.98, "slope_cm-1_per_GPa": 3.3, "kinetic_energy_and_motion": "O 100%"}, {"frequency_cm-1": 259, "symmetry": "Eg", "allowed_in": "Raman", "gruneisen_parameter": 1.62, "slope_cm-1_per_GPa": 2.9, "kinetic_energy_and_motion": "O 100%"}, {"frequency_cm-1": 288, "symmetry": "A2u", "allowed_in": "infrared", "gruneisen_parameter": 0.78, "slope_cm-1_per_GPa": 1.5, "kinetic_energy_and_motion": "O 84%"}, {"frequency_cm-1": 305, "symmetry": "A2g", "allowed_in": "neither Raman nor infrared", "gruneisen_parameter": 1.02, "slope_cm-1_per_GPa": 2.1, "kinetic_energy_and_motion": "O 87%"}, {"frequency_cm-1": 323, "symmetry": "Eu", "allowed_in": "infrared", "gruneisen_parameter": 1.39, "slope_cm-1_per_GPa": 3.0, "kinetic_energy_and_motion": "O 89%"}, {"frequency_cm-1": 344, "symmetry": "Eu", "allowed_in": "infrared", "gruneisen_parameter": 1.95, "slope_cm-1_per_GPa": 4.5, "kinetic_energy_and_motion": "O 91%"}, {"frequency_cm-1": 368, "symmetry": "A2u", "allowed_in": "infrared", "gruneisen_parameter": 0.87, "slope_cm-1_per_GPa": 2.2, "kinetic_energy_and_motion": "O 76%, Pd 24%"}, {"frequency_cm-1": 368, "symmetry": "B1u", "allowed_in": "neither Raman nor infrared", "gruneisen_parameter": 0.72, "slope_cm-1_per_GPa": 1.8, "kinetic_energy_and_motion": "O 85%, Pd 15%"}, {"frequency_cm-1": 370, "symmetry": "A1u", "allowed_in": "neither Raman nor infrared", "gruneisen_parameter": 1.04, "slope_cm-1_per_GPa": 2.6, "kinetic_energy_and_motion": "O 100%"}, {"frequency_cm-1": 392, "symmetry": "A1g", "allowed_in": "Raman", "gruneisen_parameter": 0.79, "slope_cm-1_per_GPa": 2.1, "kinetic_energy_and_motion": "O 100%"}, {"frequency_cm-1": 400, "symmetry": "B2g", "allowed_in": "Raman", "gruneisen_parameter": 0.85, "slope_cm-1_per_GPa": 2.3, "kinetic_energy_and_motion": "O 99%"}, {"frequency_cm-1": 439, "symmetry": "Eu", "allowed_in": "infrared", "gruneisen_parameter": 1.51, "slope_cm-1_per_GPa": 4.5, "kinetic_energy_and_motion": "O 98%"}, {"frequency_cm-1": 591, "symmetry": "B1u", "allowed_in": "neither Raman nor infrared", "gruneisen_parameter": 1.74, "slope_cm-1_per_GPa": 7.0, "kinetic_energy_and_motion": "O 87%; stretches Pd–O"}, {"frequency_cm-1": 602, "symmetry": "A2u", "allowed_in": "infrared", "gruneisen_parameter": 1.67, "slope_cm-1_per_GPa": 6.8, "kinetic_energy_and_motion": "O 90%; stretches Pd–O"}, {"frequency_cm-1": 617, "symmetry": "Eg", "allowed_in": "Raman", "gruneisen_parameter": 1.6, "slope_cm-1_per_GPa": 6.7, "kinetic_energy_and_motion": "O 100%; stretches Pd–O"}, {"frequency_cm-1": 666, "symmetry": "Eu", "allowed_in": "infrared", "gruneisen_parameter": 1.35, "slope_cm-1_per_GPa": 6.1, "kinetic_energy_and_motion": "O 91%; stretches Pd–O"}, {"frequency_cm-1": 700, "symmetry": "A1g", "allowed_in": "Raman", "gruneisen_parameter": 1.24, "slope_cm-1_per_GPa": 5.9, "kinetic_energy_and_motion": "O 100%; stretches Pd–O"}, {"frequency_cm-1": 712, "symmetry": "B2g", "allowed_in": "Raman", "gruneisen_parameter": 1.22, "slope_cm-1_per_GPa": 5.9, "kinetic_energy_and_motion": "O 99%; stretches Pd–O"}], "bulk_modulus_GPa": 148, "percent_change_of_axes_for_1_percent_of_volume": {"a": 0.36, "c": 0.28}}, "structure": {"cell": {"a": 6.547, "c": 5.864}, "sites": [["Ba", "2a", 0, 0, 0], ["Tb", "4h", 0.1729, 0.6729, 0.5], ["Pd", "2d", 0, 0.5, 0], ["O", "2b", 0, 0, 0.5], ["O", "8k", 0.3592, 0.8592, 0.2577]], "relaxed_in": "r²SCAN", "starting_structure": "a measured one from the Crystallography Open Database"}, "ground_state": {"method": "r²SCAN", "program": "our DFT code", "energy_above_hull_meV_per_atom": 0, "magnetic_order_without_4f_moments": "none"}, "notes_on_the_results": {"notes": ["A separate calculation of its harmonic spectrum, by frozen waves, found no imaginary mode at its own wavevectors."]}, "run_times": {"this_property": ["Our DFT code, r²SCAN relaxation in a fixed cell, 5 runs (18 atoms, 144 k-points): from 9 s (1 step) to 15 s (4 steps) on 16 vCPUs (AMD EPYC), summing to 62 s.", "Our DFT code, r²SCAN DFPT Γ-point phonons with their ground state, 3 runs (18 atoms, 54 k-points): 4.1 to 4.9 min each on 16 vCPUs (Intel Xeon), summing to 14 min.", "Together these used 4.0 vCPU-hours."]}}